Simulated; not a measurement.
{"formula": "Ba4Ta2O9", "space_group": "P6_3/m", "property": "vacancy", "of": {"defect": "Ba vacancy", "charge": 0}, "method": {"name": "r²SCAN supercell, relaxed in a fixed cell", "program": "dft", "known_error": "In 25 pure metals the vacancy's energy was 0.3 eV from the measured one on average and up to 1.1 eV off, and five vacancies other than O's in compounds with a gap were 0.2 to 1.1 eV too low; no alloy or metallic compound was checked, and of magnetic compounds only two oxides, whose O vacancies were 0.3 and 0.9 eV too high."}, "notes": ["Those differ slightly, which adds to the error of any difference between the runs, and can by itself fail a check.", "Only the neutral defect was calculated, though in a crystal with a gap a charged one may cost less.", "An element's sites are numbered in the order in which the structure lists them.", "The values leave out spin–orbit coupling.", "The remaining notes are on the crystal's structure and ground state.", "In a wide-gap oxide of Ti, V, Nb, Ta, Mo or W, the gap in r²SCAN is typically 0 to 15% below the measured edge of absorption, by our tests."], "structure": {"cell": {"a": 6.095, "c": 16.527}, "sites": [["Ba", "2a", 0, 0, 0.25], ["Ba", "2b", 0, 0, 0], ["Ba", "4f", "1/3", "2/3", 0.1336], ["Ta", "4f", "1/3", "2/3", 0.6596], ["O", "6h", 0.4739, 0.046, 0.25], ["O", "12i", 0.1089, 0.3562, 0.6084]], "relaxed_in": "r²SCAN", "starting_structure": "a calculated one from the Materials Project"}, "values": {"formation_energy_with_its_atom_put_in_its_element_eV": null, "element_as": null, "change_of_net_moment_muB": null}, "ground_state": {"method": "r²SCAN", "program": "dft", "energy_above_hull_meV_per_atom": 0, "magnetic_order": "none"}, "notes_on_the_results": {"notes": ["Its energy isn't settled. Of the 60 atoms over 5.0 Å away, it moves 2 by more than the 0.5 Å that is allowed. The largest such move is O's 1.21 Å, so the supercell may be too small for it, or the crystal unstable. In a supercell of 90 atoms that repeats every 10.6 Å, the calculation gave 8.02 eV for the vacancy on Ba3, against bcc Ba (space group Im-3m). A lone vacancy's energy in this crystal may be very different, so nothing here counts as a value. A learned potential (PET-OMat) gave DFT its first guess. Eight further starting structures for DFT had a new bond between two of the vacancy's anions. One of those gave the lowest form."]}, "run_times": {"this_property": ["The learned potential PET-OMat, relaxations of a supercell with a vacancy (89 atoms, 3 defect positions): 4.8 min on 16 vCPUs (AMD EPYC).", "r²SCAN relaxation in a fixed cell, 23 runs (2×2×2 k-mesh): from 37 s (89 atoms, 6 steps) to 5.7 min (89 atoms, 29 steps) on 16 vCPUs, summing to 49 min.", "r²SCAN single point, 48 runs (89 atoms): from 38 s to 2.6 min (both of those: 2×2×2 k-mesh, spin-polarised) on 16 vCPUs, summing to 66 min.", "r²SCAN single point, 2 runs (30 atoms): 21 s (24 k-points) and 27 s (54 k-points) on 4 vCPUs (AMD EPYC).", "r²SCAN single point (89 atoms, 2×2×2 k-mesh, spin-polarised): 5.8 min on 16 vCPUs (AMD EPYC).", "Together these used 34 vCPU-hours.", "Its runs, timed or not, include those on the perfect crystal, but not any shared ones behind its element's energy."]}}